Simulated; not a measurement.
{"material": "P2₁/m HfTe₃(001) on P6₃/mmc Pt₂B(0001)", "family": "joints between two conductors", "design": {"substrate": "Pt2B", "film": "HfTe3", "fit": 1}, "method": "One abrupt interface between two stoichiometric slabs in vacuum, at 0 K, with the film strained to the substrate. Indices are on the axes of each space group's standard setting. Each crystal was relaxed beforehand in r²SCAN+rVV10 in VASP. The learned potential PET-MAD ranked its faces and endings, and with D3 chose the arrangement, and but for magnetic metals and some other magnets set the film's thinning and inner displacements and each slab's far face, which DFT holds as they are. r²SCAN+rVV10 in our DFT code (PAW, 480 eV, dipole correction) relaxed up to 6 Å on each side of the interface, and the same atoms of each slab alone, for up to three pairs of endings. The values are those of the pair with the highest work of separation less the cost of its two cuts, which is the potential's less what the bare slabs gain in DFT.", "check_against_measurements": {"summary": "The works were compared with published values for 30 pairs. The 6 pairs of solid elements, whose values rest on estimated surface energies, were 0.27 J/m² off (root mean square), but the 24 of a metal on a carbide, nitride or boride, mostly measured as liquid drops and then raised by 28% (the median by which the solid metals' calculated surface energies exceed their liquids' measured surface tensions), were 1.3 J/m² too high on average, and their differences hardly beat predicting none (1.15 against 1.26 J/m²). The work functions of 41 faces, nearly all of elements, were 0.31 eV off, and 0.11 eV too low on average. Works between other compounds, and the distance, are unchecked. About a fifth of the library was added after this comparison: most of its magnets, ordered alloys and semimetals, every crystal of over 24 atoms, and those with Pr, Nd or a noble gas.", "properties": {"work of separation": {"bar": "missed, with an error in a change of 1.18 J/m², against a bar of 0.45 and 1.44 for predicting no change", "least_change_taken_as_resolved": "1.45 J/m²"}, "contact potential": {"bar": "missed, with an error in a change of 0.41 eV, against a bar of 0.30 and 0.82 for predicting no change", "least_change_taken_as_resolved": "0.45 eV"}}}, "warnings": ["Nothing tests how far the two crystals would react in time, or whether this interface could be grown. Other faces, endings or oxygen contents can give very different values."], "substrate": {"formula": "Pt2B", "space_group": "P6_3/mmc", "lattice_lengths_A": [2.923, 2.923, 10.326], "face": "(0001)", "cells_in_the_ending": 1, "outer_planes_before_relaxing": "Pt, B at 1.4 Å, Pt at 2.8 Å", "on_the_relaxed_bare_face": "each element's outermost atom lies at a depth of 0.0 Å for Pt and 1.4 Å for B", "bare_work_function_eV": 5.42}, "film": {"formula": "HfTe3", "space_group": "P2_1/m", "lattice_lengths_A": [5.902, 3.93, 10.174], "face": "(001)", "cells_in_the_ending": 1, "outer_planes_before_relaxing": "Te₂, Hf at 1.7 Å, Te at 2.8 Å", "on_the_relaxed_bare_face": "each element's outermost atom lies at a depth of 0.0 Å for Te and 1.7 Å for Hf", "note": "The lattice lengths are the unstrained crystal's, and the bare levels the strained film's.", "bare_work_function_eV": 4.82}, "fit": "4 cells of HfTe₃(001) on 12 of Pt₂B(0001), with [100] along [11-20], in 88.8 Å² and 172 atoms; the film is strained by −0.9% and −3.4% in the plane and +1.8% along its normal", "values": {"work_of_separation_J_per_m2": 1.56, "shortest_distance_across_A": 2.68, "contact_potential_eV": -0.59}, "standard_errors": {}, "definitions": {"work_of_separation_J_per_m2": "The energy to part the interface into two relaxed slabs, with the film still strained.", "shortest_distance_across_A": "The shortest distance between an atom of the substrate and one of the film.", "contact_potential_eV": "The film's work function less the substrate's, on the bare faces that join."}, "search": ["the learned potential PET-MAD, with D3's dispersion, relaxed 32 placings, and has a work of separation of 1.40 J/m² for this one", "Pt₂B ends, before relaxing and in one cell of its face, in Pt, B at 1.4 Å, Pt at 2.8 Å", "HfTe₃ ends, before relaxing and in one cell of its face, in Te₂, Hf at 1.7 Å, Te at 2.8 Å"], "other_endings": [], "bonding": "shortest distance across 2.68 Å (Te–Pt, the film's atom first); contacts within 1.17 times their covalent radii and 0.7 Å of both atoms' shortest: Te–Pt 9.0 per nm² at 2.68–2.70 Å", "structure": {"cell_A": [[-5.847, 0.0, 0.0], [0.0, -15.19, 0.0], [0.0, 0.0, 46.08]], "symbols": "Pt B Pt Pt B Pt Pt B Pt Pt B Pt Pt B Pt Pt B Pt Pt B Pt Pt B Pt Pt B Pt Pt B Pt Pt B Pt Pt B Pt Pt B Pt Pt B Pt Pt B Pt Pt B Pt Pt B Pt Pt B Pt Pt B Pt Pt B Pt Pt B Pt Pt B Pt Pt B Pt Pt B Pt Pt B Pt Pt B Pt Pt B Pt Pt B Pt Pt B Pt Pt B Pt Pt B Pt Pt B Pt Pt B Pt Pt B Pt Pt B Pt Pt B Pt Te Te Hf Te Te Hf Te Te Te Te Hf Te Te Hf Te Te Te Te Hf Te Te Hf Te Te Te Te Hf Te Te Hf Te Te Te Te Hf Te Te Hf Te Te Te Te Hf Te Te Hf Te Te Te Te Hf Te Te Hf Te Te Te Te Hf Te Te Hf Te Te", "substrate_atoms": 108, "positions_from_the_learned_potential_A": [[-4.38, -10.97, 6.68], [-2.92, -11.82, 8.02], [-4.38, -10.97, 9.47], [-2.92, -11.81, 11.84], [-4.38, -10.97, 13.23], [-2.92, -11.81, 14.62], [-4.41, -10.96, 16.92], [-2.95, -11.77, 18.34], [-4.44, -10.96, 19.68], [-1.46, -10.97, 6.68], [-5.84, -11.82, 8.02], [-1.46, -10.97, 9.47], [0.0, -11.81, 11.84], [-1.46, -10.97, 13.23], [0.0, -11.81, 14.62], [-1.48, -10.97, 16.91], [-0.03, -11.78, 18.35], [-1.5, -10.96, 19.69], [-2.92, -8.44, 6.68], [-1.46, -9.28, 8.02], [-2.92, -8.44, 9.47], [-1.46, -9.28, 11.84], [-2.92, -8.44, 13.23], [-1.46, -9.28, 14.62], [-2.94, -8.44, 17.01], [-1.5, -9.31, 18.37], [-2.99, -8.45, 19.76], [-4.38, -5.91, 6.68], [-2.92, -6.75, 8.02], [-4.38, -5.9, 9.47], [-2.92, -6.75, 11.84], [-4.38, -5.91, 13.23], [-2.92, -6.75, 14.62], [-4.35, -5.9, 17.03], [-2.86, -6.76, 18.39], [-4.28, -5.88, 19.79], [-5.84, -8.44, 6.68], [-4.38, -9.28, 8.02], [-5.84, -8.44, 9.47], [-4.38, -9.28, 11.84], [0.0, -8.44, 13.23], [-4.38, -9.28, 14.62], [-0.02, -8.44, 17.02], [-4.43, -9.3, 18.38], [-0.09, -8.44, 19.78], [-1.46, -5.91, 6.68], [-5.84, -6.75, 8.02], [-1.46, -5.9, 9.47], [0.0, -6.75, 11.84], [-1.46, -5.91, 13.23], [0.0, -6.75, 14.62], [-1.42, -5.9, 17.03], [-5.78, -6.75, 18.41], [-1.38, -5.87, 19.77], [-2.92, -3.38, 6.68], [-1.46, -4.22, 8.02], [-2.92, -3.37, 9.47], [-1.46, -4.22, 11.84], [-2.92, -3.38, 13.23], [-1.46, -4.22, 14.62], [-2.89, -3.37, 16.91], [-1.41, -4.18, 18.34], [-2.86, -3.36, 19.69], [-4.38, -0.85, 6.68], [-2.92, -1.69, 8.02], [-4.38, -0.84, 9.47], [-2.92, -1.69, 11.84], [-4.38, -0.84, 13.23], [-2.92, -1.69, 14.62], [-4.35, -0.84, 17.02], [-2.86, -1.71, 18.36], [-4.28, -0.85, 19.79], [-5.84, -3.38, 6.68], [-4.38, -4.22, 8.02], [-5.84, -3.37, 9.47], [-4.38, -4.22, 11.84], [0.0, -3.38, 13.23], [-4.38, -4.22, 14.62], [-5.81, -3.36, 16.92], [-4.33, -4.19, 18.35], [-5.78, -3.37, 19.68], [-1.46, -0.85, 6.68], [-5.84, -1.69, 8.02], [-1.46, -0.84, 9.47], [0.0, -1.69, 11.84], [-1.46, -0.84, 13.23], [0.0, -1.69, 14.62], [-1.42, -0.84, 17.01], [-5.78, -1.7, 18.38], [-1.38, -0.86, 19.76], [-2.92, -13.51, 6.68], [-1.46, -14.35, 8.02], [-2.92, -13.5, 9.47], [-1.46, -14.35, 11.84], [-2.92, -13.5, 13.23], [-1.46, -14.35, 14.62], [-2.94, -13.49, 17.03], [-1.51, -14.35, 18.4], [-2.99, -13.47, 19.78], [-5.84, -13.51, 6.68], [-4.38, -14.35, 8.02], [-5.84, -13.5, 9.47], [-4.38, -14.35, 11.84], [-5.85, -13.5, 13.23], [-4.38, -14.35, 14.62], [-0.02, -13.49, 17.03], [-4.43, -14.35, 18.41], [-0.09, -13.48, 19.79], [-2.29, -11.01, 39.4], [-5.15, -11.02, 39.4], [-3.72, -9.11, 37.71], [-0.8, -9.11, 36.53], [-3.72, -11.02, 35.49], [-0.8, -11.01, 34.31], [-5.21, -9.14, 32.63], [-2.21, -9.09, 32.58], [-3.71, -11.05, 29.18], [-0.71, -10.98, 29.14], [-5.12, -9.11, 27.46], [-2.15, -9.14, 26.28], [-5.01, -11.01, 25.2], [-1.97, -11.01, 24.03], [-0.49, -9.02, 22.42], [-3.43, -9.12, 22.36], [-2.29, -7.21, 39.4], [-5.15, -7.22, 39.4], [-3.72, -5.32, 37.71], [-0.8, -5.31, 36.53], [-3.72, -7.22, 35.49], [-0.8, -7.21, 34.31], [-5.21, -5.34, 32.63], [-2.21, -5.29, 32.58], [-3.71, -7.25, 29.18], [-0.71, -7.19, 29.14], [-5.12, -5.32, 27.46], [-2.25, -5.29, 26.27], [-5.11, -7.22, 25.25], [-2.19, -7.22, 24.13], [-0.93, -5.32, 22.38], [-3.87, -5.41, 22.43], [-2.29, -3.41, 39.4], [-5.15, -3.43, 39.4], [-3.72, -1.52, 37.71], [-0.8, -1.51, 36.53], [-3.72, -3.42, 35.49], [-0.8, -3.41, 34.31], [-5.21, -1.54, 32.63], [-2.21, -1.49, 32.58], [-3.71, -3.45, 29.18], [-0.71, -3.39, 29.14], [-5.12, -1.52, 27.46], [-2.25, -1.55, 26.27], [-5.23, -3.42, 25.2], [-2.42, -3.42, 24.03], [-0.96, -1.53, 22.36], [-3.89, -1.42, 22.42], [-2.29, -14.81, 39.4], [-5.15, -14.82, 39.4], [-3.72, -12.91, 37.71], [-0.8, -12.91, 36.53], [-3.72, -14.81, 35.49], [-0.8, -14.81, 34.31], [-5.21, -12.94, 32.63], [-2.21, -12.88, 32.58], [-3.71, -14.84, 29.18], [-0.71, -14.78, 29.14], [-5.12, -12.91, 27.46], [-2.15, -12.89, 26.27], [-5.12, -14.81, 25.25], [-2.2, -14.82, 24.13], [-0.52, -13.02, 22.43], [-3.45, -12.9, 22.38]], "relaxed_positions_A": [[-4.38, -10.97, 6.68], [-2.92, -11.82, 8.02], [-4.38, -10.97, 9.47], [-2.92, -11.81, 11.84], [-4.38, -10.97, 13.23], [-2.92, -11.81, 14.62], [-4.41, -10.96, 16.93], [-2.95, -11.77, 18.35], [-4.43, -10.95, 19.69], [-1.46, -10.97, 6.68], [-5.84, -11.82, 8.02], [-1.46, -10.97, 9.47], [0.0, -11.81, 11.84], [-1.46, -10.97, 13.23], [0.0, -11.81, 14.62], [-1.49, -10.97, 16.94], [-0.04, -11.78, 18.35], [-1.49, -10.94, 19.72], [-2.92, -8.44, 6.68], [-1.46, -9.28, 8.02], [-2.92, -8.44, 9.47], [-1.46, -9.28, 11.84], [-2.92, -8.44, 13.23], [-1.46, -9.28, 14.62], [-2.95, -8.46, 17.02], [-1.5, -9.28, 18.36], [-3.01, -8.45, 19.77], [-4.38, -5.91, 6.68], [-2.92, -6.75, 8.02], [-4.38, -5.9, 9.47], [-2.92, -6.75, 11.84], [-4.38, -5.91, 13.23], [-2.92, -6.75, 14.62], [-4.34, -5.89, 17.04], [-2.86, -6.75, 18.38], [-4.29, -5.89, 19.78], [-5.84, -8.44, 6.68], [-4.38, -9.28, 8.02], [-5.84, -8.44, 9.47], [-4.38, -9.28, 11.84], [0.0, -8.44, 13.23], [-4.38, -9.28, 14.62], [-0.03, -8.45, 17.03], [-4.43, -9.27, 18.37], [-0.1, -8.42, 19.78], [-1.46, -5.91, 6.68], [-5.84, -6.75, 8.02], [-1.46, -5.9, 9.47], [0.0, -6.75, 11.84], [-1.46, -5.91, 13.23], [0.0, -6.75, 14.62], [-1.42, -5.89, 17.04], [-5.79, -6.74, 18.4], [-1.39, -5.86, 19.78], [-2.92, -3.38, 6.68], [-1.46, -4.22, 8.02], [-2.92, -3.37, 9.47], [-1.46, -4.22, 11.84], [-2.92, -3.38, 13.23], [-1.46, -4.22, 14.62], [-2.88, -3.37, 16.94], [-1.42, -4.17, 18.35], [-2.88, -3.35, 19.72], [-4.38, -0.85, 6.68], [-2.92, -1.69, 8.02], [-4.38, -0.84, 9.47], [-2.92, -1.69, 11.84], [-4.38, -0.84, 13.23], [-2.92, -1.69, 14.62], [-4.34, -0.85, 17.03], [-2.87, -1.69, 18.36], [-4.27, -0.83, 19.78], [-5.84, -3.38, 6.68], [-4.38, -4.22, 8.02], [-5.84, -3.37, 9.47], [-4.38, -4.22, 11.84], [0.0, -3.38, 13.23], [-4.38, -4.22, 14.62], [-5.8, -3.37, 16.93], [-4.33, -4.18, 18.35], [-5.78, -3.35, 19.69], [-1.46, -0.85, 6.68], [-5.84, -1.69, 8.02], [-1.46, -0.84, 9.47], [0.0, -1.69, 11.84], [-1.46, -0.84, 13.23], [0.0, -1.69, 14.62], [-1.42, -0.86, 17.02], [-5.78, -1.68, 18.37], [-1.36, -0.85, 19.77], [-2.92, -13.51, 6.68], [-1.46, -14.35, 8.02], [-2.92, -13.5, 9.47], [-1.46, -14.35, 11.84], [-2.92, -13.5, 13.23], [-1.46, -14.35, 14.62], [-2.95, -13.48, 17.04], [-1.51, -14.35, 18.38], [-2.99, -13.46, 19.78], [-5.84, -13.51, 6.68], [-4.38, -14.35, 8.02], [-5.84, -13.5, 9.47], [-4.38, -14.35, 11.84], [-5.85, -13.5, 13.23], [-4.38, -14.35, 14.62], [-0.02, -13.48, 17.04], [-4.42, -14.33, 18.4], [-0.09, -13.48, 19.78], [-2.28, -11.04, 39.34], [-5.14, -11.05, 39.34], [-3.71, -9.15, 37.64], [-0.79, -9.14, 36.46], [-3.71, -11.05, 35.42], [-0.79, -11.04, 34.25], [-5.2, -9.17, 32.57], [-2.2, -9.12, 32.52], [-3.7, -11.08, 29.11], [-0.7, -11.01, 29.08], [-5.11, -9.15, 27.39], [-2.15, -9.16, 26.22], [-5.03, -11.04, 25.17], [-1.99, -11.04, 23.98], [-0.51, -9.06, 22.36], [-3.47, -9.18, 22.32], [-2.28, -7.24, 39.34], [-5.14, -7.25, 39.34], [-3.71, -5.35, 37.64], [-0.79, -5.34, 36.46], [-3.71, -7.25, 35.42], [-0.79, -7.24, 34.25], [-5.2, -5.37, 32.57], [-2.2, -5.32, 32.52], [-3.7, -7.28, 29.11], [-0.7, -7.22, 29.08], [-5.11, -5.35, 27.39], [-2.23, -5.33, 26.21], [-5.11, -7.25, 25.19], [-2.18, -7.26, 24.05], [-0.89, -5.32, 22.36], [-3.84, -5.44, 22.39], [-2.28, -3.44, 39.34], [-5.14, -3.46, 39.34], [-3.71, -1.55, 37.64], [-0.79, -1.55, 36.46], [-3.71, -3.45, 35.42], [-0.79, -3.44, 34.25], [-5.2, -1.57, 32.57], [-2.2, -1.52, 32.52], [-3.7, -3.48, 29.11], [-0.7, -3.42, 29.08], [-5.11, -1.55, 27.39], [-2.24, -1.57, 26.22], [-5.2, -3.45, 25.17], [-2.4, -3.45, 23.98], [-0.91, -1.59, 22.32], [-3.87, -1.47, 22.37], [-2.28, -14.84, 39.34], [-5.14, -14.85, 39.34], [-3.71, -12.94, 37.64], [-0.79, -12.94, 36.46], [-3.71, -14.84, 35.42], [-0.79, -14.84, 34.25], [-5.2, -12.97, 32.57], [-2.2, -12.92, 32.52], [-3.7, -14.88, 29.11], [-0.7, -14.81, 29.08], [-5.11, -12.94, 27.39], [-2.15, -12.93, 26.21], [-5.12, -14.85, 25.19], [-2.2, -14.85, 24.05], [-0.54, -13.04, 22.39], [-3.49, -12.91, 22.36]], "largest_force_eV_per_A": 0.02}, "run_times": ["structure search with the learned potential PET-MAD and D3 (172 atoms): 195 s on 16 vCPUs (AMD EPYC).", "r²SCAN+rVV10 relaxation of a slab in our DFT code, 3 runs (64 to 172 atoms): 221 to 1,580 s each on 16 vCPUs (Intel Xeon).", "r²SCAN+rVV10 single point of a slab in our DFT code, 3 runs (64 to 172 atoms): 107 to 501 s each on 16 vCPUs (Intel Xeon)."]}